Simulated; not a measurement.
{"formula": "K4Mn3F12", "space_group": "I4_1/amd", "property": "altermagnetism and spin splitting", "method": {"name": "r²SCAN+U (U = 1.7 eV on Mn)", "program": "dft", "known_error": "Its classing of a given order agreed with a second analysis for all 137 antiferromagnets in our tests, so it is as sure as the calculated order and structure."}, "notes": ["The remaining notes are on the crystal's structure and ground state.", "In our tests on five chlorides and bromides, the gap in r²SCAN with a U was up to 1.5 eV too narrow. We have tested no fluoride, whose gap may be several eV too narrow.", "r²SCAN+U can choose the wrong magnetic order, or give one to a crystal that really has none."], "values": {"is_altermagnet": false, "largest_spin_moment_within_a_sphere_μB": 4.17, "best_other_order_less_best_altermagnet_meV_per_magnetic_atom": -25}, "structure": {"origin_choice": 2, "cell": {"a": 8.356, "c": 16.31}, "sites": [["K", "16f", 0.2756, 0, 0], ["Mn", "4a", 0, 0.75, 0.125], ["Mn", "8e", 0, 0.25, 0.1205], ["F", "8e", 0, 0.25, 0.0035], ["F", "8e", 0, 0.25, 0.2346], ["F", "16h", 0, 0.0025, 0.8789], ["F", "16h", 0, 0.0299, 0.6305]], "relaxed_in": "r²SCAN+U (U = 1.7 eV on Mn)", "starting_structure": "a measured one from the Crystallography Open Database"}, "ground_state": {"method": "r²SCAN+U", "program": "dft", "energy_above_hull_meV_per_atom": 0, "magnetic_order": "antiferromagnetic"}, "notes_on_the_results": {"notes": ["In the calculated order, spins are parallel out to 4.00 Å, and opposed in all of the Mn1–Mn2 pairs at 4.18 Å and in all of the Mn2–Mn2 pairs at 5.74 Å. An element's sites are numbered as they come in the structure. The real crystal's pattern can be another.", "It isn't an altermagnet, since an inversion takes one spin's atoms to the other's, which makes the two spins' bands the same at every k-point. Of the orders that were searched, the best altermagnet lies 25 meV per Mn higher. That compares the best order of each sort on the structure and k-points of the search's rougher runs, and so leaves out what each gains by relaxing."]}}